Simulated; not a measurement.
{"fragment": "SiN", "formula": "SiN", "face": "δ-Ni₂Si(100)", "about": "Part of a survey of atoms and small clusters of C, B, Si and P, some with N or O, which a precursor or co-reactant might leave in the thermal atomic layer deposition of Ni2Si on itself. The slab was cut from the crystal at rev-vdW-DF2's lattice (a = 5.016, b = 3.715, c = 7.040 Å), and is 6.9 Å thick, with its lowest 44% of atoms held and Ni outermost. In rev-vdW-DF2 it had the lowest surface energy, by only 1 to 3%, of 57 endings of 9 low-index faces that aren't polar, each in its smallest cell, at chemical potentials midway between those of the film's equilibria with its two neighbouring solids. In rev-vdW-DF2's tests of this slab with Cl, CO and an adatom, a finer k-mesh than the energies' moved an energy of adsorption by up to 0.007 eV (0.5%), a wider cell (where the site was the same) by 0.009 eV (0.7%), and more held layers by 0.07 eV (5.0%), where the percentages are of those energies' mean size. The film is taken to be this form of the crystal, though it may grow in another, or be amorphous.", "method": "Plane-wave PAW DFT. rev-vdW-DF2 made the structures and vibrations, from starts that learned potentials proposed, and r²SCAN+rVV10, optB88-vdW and RPBE are single points on those structures. optB88-vdW is close kin to rev-vdW-DF2, so their agreement shows little, and RPBE has no dispersion, so it binds large fragments too weakly. A star marks what is adsorbed. Each fragment is alone in its cell on a clean face, where a film that grows is crowded and rough. Energies are electronic, with no zero-point energy unless they say so. The slab is Ni48Si24, with its lowest 32 atoms held, in a cell of 1.05 nm² by 22.5 Å, with a dipole correction. Its k-mesh is 2×2 shifted for structures and 3×3 for energies, which are extrapolated from a Gaussian smearing of 0.2 eV. Each energy had a search for lower electronic states. rev-vdW-DF2's also tested for a magnet, and the other methods have spin only where it found one. Free molecules and solids were relaxed in rev-vdW-DF2 too, in cells and meshes of their own, and each method has one cutoff for them and the slab. Atoms count as bonded within 1.22 times the sum of their covalent radii plus 0.1 Å, and hollows of different stacking aren't told apart. Wavenumbers are with the slab held still, so by the reduced mass the stretch of a bond to one of its atoms is too low, by up to about half where that atom is much the lighter.", "search": "The learned potential PET-MAD relaxed 40 starts, which were made by docking it at random sites. It then tried 16 changes to the lowest. Another learned potential relaxed 48 more starts. DFT relaxed 5 of the proposed structures.", "known_errors": ["Against 9 binding energies of H, O and small molecules on Ru, Rh and Ir, derived from measurements, the mean absolute error was 0.33 eV (29% of the mean size) in rev-vdW-DF2, 0.49 (43%) in r²SCAN+rVV10, 0.33 (29%) in optB88-vdW and 0.29 (25%) in RPBE. In rev-vdW-DF2, all of them were too strong. RPBE's error is mostly that of NH₃ and two alkanes, which it binds too weakly or not at all. In rev-vdW-DF2, 7 differences between them of over 0.2 eV (0.61 on average) were 25% off, and 100% had the right sign. So rev-vdW-DF2 missed our pass mark (0.2 eV and 25%, with differences under 50% off and 85% right in sign). Trends between faces are barely tested. No measured case had a halogen, a precursor or a large ligand, or was on Mo or a compound.", "No measured case had B, Si, P, a bare cluster or a C–C scission, and the error in an energy of formation grows with each atom.", "A random 75 early fragments were searched again, about three times as hard and from another seed. In rev-vdW-DF2 that found a state over 0.1 eV lower (3% of a mean formation energy) in 6 of them, by at most 0.8 eV. The larger ones among them had had about 50 to 65 starts on PET-MAD, where later ones have 112."], "formation_energy_eV": {"reaction": "NH3(g) + SiH4(g) → SiN* + 3.5 H2(g)", "rev-vdW-DF2": -0.13, "r²SCAN+rVV10": -0.1, "optB88-vdW": -0.06, "RPBE": 0.62, "range": "0.75 eV, 330% of their mean size (0.07 eV without RPBE)", "signs": "differ, but only by RPBE's"}, "in_rev-vdW-DF2": {"bonded": "N to 2 Ni and 1 Si; Si to 3 Ni and 1 Si", "bonds_to_the_slab_Å": {"N1–Si(s)": [1.73], "N1–Ni(s)": [1.93, 2.27], "Si2–Ni(s)": [2.23, 2.42, 2.66], "Si2–Si(s)": [2.72]}, "own_bonds_Å": {"N1–Si2": 1.71}, "bader_charge_e": -0.84, "bader_charges_e": {"N1": -1.9, "Si2": 1.06}, "work_function_eV": {"clean": 4.95, "with_it": 4.95}, "d_band_centre_of_the_bonded_atoms_when_clean_eV": -1.52, "largest_move_of_a_slab_atom_Å": 0.22, "wavenumbers_cm-1": "127 185 239 361 435 916", "poses_and_their_eV_above_it_on_the_structures_mesh": [["N to 2 Ni and 1 Si; Si to 3 Ni and 1 Si", 0.0], ["N to 2 Ni and 1 Si; Si to 2 Ni and 1 Si", 0.21], ["N to 2 Ni and 1 Si; Si to 3 Ni and 1 Si", 0.29], ["N to 1 Ni and 1 Si; Si to 3 Ni and 3 Si", 0.38]], "structure_Å": "N1 0.00 0.00 0.64; Si2 -0.16 1.57 1.31; Ni(s) -0.45 1.10 -1.29; Si(s) -0.02 -1.18 -0.62; Ni(s) 1.72 0.68 0.07; Si(s) 1.14 2.80 -0.74; Ni(s) -1.17 3.10 0.05"}, "run_times": ["a search for a fragment's poses with the learned potential PET-MAD (74 atoms): 134 s on 16 vCPUs (Intel Xeon).", "relaxations with a learned potential, and not DFT (74 atoms): 10 s on one shared H100.", "rev-vdW-DF2 relaxation of a slab, 6 runs (72 to 74 atoms): 23 to 142 s each on 16 vCPUs (AMD EPYC, Intel Xeon).", "rev-vdW-DF2 single point on a slab, with a search for lower electronic states, 3 runs (72 to 74 atoms): 21 to 508 s each on 16 vCPUs (AMD EPYC, Intel Xeon).", "r²SCAN+rVV10 single point on a slab, with a search for lower electronic states, 2 runs (72 to 74 atoms): 89 to 106 s each on 16 vCPUs (AMD EPYC).", "optB88-vdW single point on a slab, with a search for lower electronic states, 2 runs (72 to 74 atoms): 32 to 41 s each on 16 vCPUs (AMD EPYC).", "RPBE single point on a slab, with a search for lower electronic states, 2 runs (72 to 74 atoms): 26 to 50 s each on 16 vCPUs (AMD EPYC, Intel Xeon).", "rev-vdW-DF2 force constants of an adsorbate by finite differences in the DFT code (74 atoms): 133 s on 16 vCPUs (AMD EPYC)."]}